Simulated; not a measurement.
{"formula": "YIr", "space_group": "Pm-3m", "property": "surface energy and work function", "of": {"face": "(1 1 1)", "terminations": ["Y, with Ir at 0.99 Å beneath it as cut", "Ir, with Y at 0.99 Å beneath it as cut"]}, "method": {"name": "r²SCAN on a slab", "program": "dft", "known_error": "In our r²SCAN tests, work functions were 0.2 eV too low on average and up to 0.7 (37 faces of 16 crystals), and five elements' mean surface energies within 21% of measurement; compounds' are untested."}, "notes": ["The surface stress is rough: in our test on one face of a metal, it went from 0.8 to 1.9 N/m with the mesh and the thickness.", "The slab's two sides differ, so its energy and stress are their means, and any pair of numbers is in the order of the terminations.", "The slab is bare and stoichiometric. A learned potential (PET-OMat) chose its cut and starting positions, from which r²SCAN relaxed it, with its middle held. A reconstruction may have been missed, and no other thickness was tried.", "The values leave out spin–orbit coupling."], "caution": "Some of these results are doubtful; see the notes after them.", "structure": {"cell": {"a": 3.417}, "sites": [["Y", "1a", 0, 0, 0], ["Ir", "1b", 0.5, 0.5, 0.5]], "relaxed_in": "r²SCAN", "starting_structure": "a measured one from the Crystallography Open Database", "slab": {"atoms": 48, "thickness_A": 11.8, "surface_cell": {"a": 8.33, "b": 9.71, "gamma": 90.0}}}, "values": {"mean_surface_energy_J_per_m2": 1.66, "work_function_eV": [2.58, 3.9], "mean_tensile_surface_stress_averaged_over_directions_N_per_m": 1.8, "outer_atoms_move_out_from_slab_middle_A": [{"Y": -0.08}, {"Ir": {"least": -0.35, "greatest": -0.21}}]}, "ground_state": {"method": "r²SCAN", "program": "dft", "energy_above_hull_meV_per_atom": 0, "magnetic_order": "antiferromagnetic", "kind_of_order_is_decided_in_this_method": false}, "notes_on_the_results": {"notes": ["Relaxing forms new Ir–Ir bonds of 2.54 Å in place of severed ones, and doubles the face's cell.", "It moves Ir atoms by up to 1.4 Å, so the values are of a face that has rearranged, and may no longer end as it was cut.", "The slab loses the crystal's weak moments, of up to 0.22 μB, so its energy is counted from the crystal without them. A run can lose moments even where they would lower its energy, so a slab with moments may be lower.", "The cut breaks 29.7 Y–Ir (2.96 Å), 14.8 Ir–Ir (3.39 to 3.43 Å) and 14.8 Y–Y (3.39 to 3.43 Å) bonds per nm², for the two new faces together.", "Another cut of this face gives 1.65 J/m².", "The remaining notes are on the crystal's structure and ground state.", "The magnetic order is undecided, since the lowest states are too close to rank with confidence. DFT often gives a metal weak moments that the real one lacks, so this one's may not be real.", "In its magnetic order, a distortion strains the crystal by up to 0.9%, which is averaged out in the structure that is given."]}, "run_times": {"this_property": ["The learned potential PET-OMat, first guess at the structure, which DFT may not use (4 atoms): 9 s on 4 vCPUs (AMD EPYC).", "The learned potential PET-OMat, screening and relaxations of candidate slabs, 3 runs (at most 96 atoms): from 18 s (1 face) to 68 s (7 faces) on 16 vCPUs (AMD EPYC), summing to 2.1 min.", "r²SCAN relaxation in a fixed cell, 7 runs (spin-polarised, cell with vacuum): from 41 s (16 atoms, 64 k-points, 4 steps) to 19 min (48 atoms, 20 k-points, 6 steps) on 16 vCPUs (Intel Xeon), summing to 45 min.", "r²SCAN single point, 7 runs: from 29 s (20 atoms, 96 k-points, cell with vacuum) to 3.7 min (48 atoms, 42 k-points, cell with vacuum) on 16 vCPUs, summing to 11 min.", "r²SCAN single point, 2 runs (4 atoms, 2,592 k-points): 49 s and 1.9 min (spin-polarised) on 4 vCPUs (Intel Xeon).", "Together these used 16 vCPU-hours.", "These runs were for 4 cuts of its faces together."]}}